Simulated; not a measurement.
{"formula": "La2Si2O7", "space_group": "P2_1/c", "property": "quasiparticle band gap", "method": {"name": "G₀W₀ from r²SCAN with the DFT code's correction for the incomplete basis and the self-energy's off-diagonal terms, without phonons or spin–orbit coupling, but for the values that name the coupling", "program": "The DFT code, with the basis correction and the off-diagonal terms from", "known_error": "In our tests on 3 compounds of La or Th, G₀W₀ from r²SCAN with the basis correction and the off-diagonal terms missed 3 measured band gaps by 0.4 eV on average (by 7% in the median) and by 0.6 at worst, and was always too wide. Spin–orbit coupling was included in those tests."}, "notes": ["For the gap with spin–orbit coupling, each band edge is moved as the coupling moves it in r²SCAN.", "Excitons absorb light below this gap: by some tens of meV in a covalent semiconductor, by up to several tenths of an eV in an oxide, and by 1 to 4 eV where molecular ions or separate groups, such as NO₂⁻ or VO₄³⁻, hold them.", "Coordinates of k are in the reciprocal axes of the conventional cell."], "caution": "Some of these results are doubtful; see the notes after them.", "values": {"band_gap_eV": 7.81, "gap_type": "direct, or nearly so", "valence_top_at": "Γ", "conduction_bottom_at": "Γ", "least_direct_gap_eV": 7.81, "numerical_error_eV": 0.26, "quasiparticle_weight_at_valence_top": 0.79, "quasiparticle_weight_at_conduction_bottom": null, "gap_between_the_same_states_in_r²SCAN_eV": null, "gap_between_the_same_states_with_bare_exchange_eV": null, "band_gap_with_spin_orbit_eV": 7.8, "least_direct_gap_with_spin_orbit_eV": 7.8}, "structure": {"cell": {"a": 5.444, "b": 8.794, "c": 14.23, "beta": 112.09}, "sites": [["La", "4e", 0.0201, 0.189, 0.2673], ["La", "4e", 0.346, 0.1097, 0.5891], ["Si", "4e", 0.2945, 0.7431, 0.028], ["Si", "4e", 0.4113, 0.5094, 0.6795], ["O", "4e", 0.0754, 0.6529, 0.0598], ["O", "4e", 0.2277, 0.7339, 0.9077], ["O", "4e", 0.2462, 0.5856, 0.7417], ["O", "4e", 0.2738, 0.035, 0.7538], ["O", "4e", 0.3345, 0.1683, 0.1734], ["O", "4e", 0.3315, 0.5821, 0.5668], ["O", "4e", 0.4294, 0.1445, 0.4208]], "relaxed_in": "r²SCAN", "starting_structure": "a calculated one from the Materials Project"}, "ground_state": {"method": "r²SCAN", "program": "dft", "energy_above_hull_meV_per_atom": 5, "band_gap_eV": 5.54, "magnetic_order": "none"}, "notes_on_the_results": {"notes": ["Other k-points, in another valley or along a flat band, lie so near an edge in energy that whether the gap is direct is too close to tell. Taken at face value, the valence band is 0.03 eV lower at the zone-boundary point k = (0.5, 0.5, 0) than at Γ.", "On 12 k-points, with the screening and the empty bands cut off at 100 eV, G₀W₀'s gap is an unconverged 9.03 eV between the two states that form the edges with the basis correction, but before the bands mix. Extrapolating the mesh, from 6 and 12 points, changes that by 0.00 eV. The DFT code's own correction for the incomplete basis, taken from two further runs on that finer mesh, one without it and one with it and with the program's own choice of bands and screening cutoff, changes it by +0.19 eV. The self-energy's off-diagonal terms, which let the bands mix, are from one more run on that mesh, with more bands, and change the gap by −1.41 eV. The numerical error is about ±0.26 eV, mostly from the basis. The basis's share of that error isn't measured for this crystal, but is taken as 40% of the correction, and at least 0.25 eV. That of the mixing is taken as 1% of the gap.", "Leaving out phonons usually makes so wide a gap wider than the real one, but G₀W₀ itself can fall short here, and the two errors then partly cancel: against measured gaps with the phonons' narrowing removed, G₀W₀ from r²SCAN (with an extrapolated basis) was 0.3 eV too narrow in MgO and 0.9 in LiF.", "r²SCAN can mix the empty f levels of La with the d levels, which the off-diagonal terms can undo.", "The off-diagonal terms bring another state to the conduction bottom, so its weight Z and the gaps between the same states aren't given.", "The compact f levels of La converge very slowly with the basis in GW, so where they form a band edge, the gap rests on the DFT code's correction for that basis, and may be off by a few tenths of an eV.", "Spin–orbit coupling changes r²SCAN's gap by under 0.02 eV.", "The quasiparticle equation is linearised, but for the off-diagonal terms' effect, which is the difference between its roots with and without them. The weights Z are from the runs without the basis correction.", "The DFT code gives the quasiparticle levels and their correction for the basis, and our own scripts extrapolate them in k-points and interpolate them onto a denser mesh of k-points.", "The remaining notes are on the crystal's structure and ground state.", "The crystal lies 5 meV per atom above another structure of this formula, in space group P4_1."]}, "run_times": {"this_property": ["G₀W₀@r²SCAN quasiparticle energies with their ground state (44 atoms, 6 k-points, 1,577 bands, 100 eV screening cutoff): 1.8 min on 16 vCPUs (AMD EPYC).", "G₀W₀@r²SCAN quasiparticle energies with their ground state (44 atoms, 12 k-points, 1,577 bands, 100 eV screening cutoff): 6.1 min on 60 vCPUs (Intel Xeon).", "r²SCAN single point with band energies, 2 runs (44 atoms, 20 k-points): 13 s (bands at 1 k-point) and 14 s (bands at 4 k-points) on 16 vCPUs (AMD EPYC).", "G₀W₀@r²SCAN quasiparticle energies without the basis correction, with their ground state (44 atoms, 12 k-points, 1,577 bands, 100 eV screening cutoff): 5.8 min on 16 vCPUs (Intel Xeon).", "G₀W₀@r²SCAN quasiparticle energies with the basis correction, with their ground state (44 atoms, 12 k-points, 1,094 bands, 101 eV screening cutoff): 9.1 min on 16 vCPUs (Intel Xeon).", "G₀W₀@r²SCAN quasiparticle energies with the basis correction and off-diagonal terms, with their ground state (44 atoms, 12 k-points, 1,333 bands, 101 eV screening cutoff): 51 min on 16 vCPUs (Intel Xeon).", "r²SCAN+SOC single point with band energies (44 atoms, 20 k-points, with a search for the band edges over many further k-points): 61 s on 16 vCPUs (AMD EPYC).", "Together these used 25 vCPU-hours."]}}